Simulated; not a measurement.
{"formula": "SrZr(PO4)2", "space_group": "P-1", "property": "point defect", "of": {"defect": "interstitial H"}, "method": {"name": "r²SCAN supercell at one k-point, searched from several starting structures in PBEsol, corrected for its size, and set against HSE06's band edges", "program": "VASP 6.6.1, with our DFT code for the band edges and the permittivity, and pydefect 0.10.1 for the correction", "known_error": "Hydrogen's levels were 0.07 eV from measured ones on average in eight semiconductors, though in wide gaps it came out deep where a shallow state is also seen; formation energies were 0.5 eV off for Schottky and Frenkel pairs, nearly all in halides, and a like calculation of neutral oxygen vacancies was 0.8 eV off."}, "notes": ["Charges from +1 to −1 were calculated, in a supercell of 96 atoms whose images lie 10.8 Å apart. There, at one mean-value k-point, away from Γ, VASP relaxed eleven defect structures with PBEsol, and then, with r²SCAN, the best at each charge that the defect held. A relaxation stops, often at its first step in the second functional, once it is predicted to gain under 4 meV more in the first or 8 meV in the second, and that gain is counted. One that runs out of steps may have up to 50 meV left. The size correction (after Kumagai and Oba) uses a static permittivity of 8.6 to 11.8 by axis.", "Only its likeliest places were calculated, so a lower one may have been missed. Only the nearest neighbours are listed, so longer bonds may be left out. HSE06 often makes so wide a gap too narrow, by a few tenths of an eV or, in the widest, by over 2 eV, so levels may lie further from one edge or both than is given, and one just inside the true gap may be missed. The edges' error also passes into the formation energies of charged states, and of those with a shallow or localised carrier.", "The remaining notes are on the crystal's structure and ground state.", "The gap in r²SCAN is typically 20 to 30% too narrow, by our tests."], "caution": "Some of these results are doubtful; see the notes after them.", "structure": {"cell": {"a": 5.143, "b": 7.753, "c": 7.911, "alpha": 92.6, "beta": 95.97, "gamma": 90.35}, "sites": [["Sr", "2i", 0.1988, 0.0241, 0.2705], ["Zr", "2i", 0.1614, 0.5268, 0.2224], ["P", "2i", 0.2847, 0.2492, 0.872], ["P", "2i", 0.2995, 0.7098, 0.6251], ["O", "2i", 0.0617, 0.6858, 0.7281], ["O", "2i", 0.0878, 0.2574, 0.7091], ["O", "2i", 0.192, 0.4175, 0.9663], ["O", "2i", 0.2387, 0.0872, 0.961], ["O", "2i", 0.2697, 0.5803, 0.4732], ["O", "2i", 0.3105, 0.8971, 0.5778], ["O", "2i", 0.4301, 0.7266, 0.1679], ["O", "2i", 0.4518, 0.3335, 0.2594]], "relaxed_in": "r²SCAN", "starting_structure": "a calculated one from the Materials Project"}, "values": {"host_band_gap_eV": 6.1, "stable_charges": [1, -1], "transition_levels": [{"charges": "+1/-1", "above_valence_band_eV": 4.35, "below_conduction_band_eV": 1.75}], "formation_energy_with_fermi_level_at_valence_band_top_eV": {"+1": -2.05, "-1": 6.64}, "formation_energy_with_fermi_level_in_mid_gap_eV": 1.0, "growth_for_these_energies": {"favours_the_defect": "most", "chemical_potentials_from_elements_at_0_K_eV": {"H": -0.71}, "in_equilibrium_with": ["H₂ gas at 1000 K and 1 bar"]}}, "ground_state": {"method": "r²SCAN", "program": "our DFT code", "energy_above_hull_meV_per_atom": 5, "magnetic_order": "none"}, "notes_on_the_results": {"notes": ["Aligned by the mean electrostatic potential, HSE06's valence-band top lies 0.82 eV below r²SCAN's, and its conduction-band bottom 0.43 eV above r²SCAN's, whose gap is 4.85 eV with the supercell's settings. Unless it is said below, a deep level stays put while those edges move, so its depth changes by that edge's shift.", "The level (+1/−1) takes more than one electron at once (negative U), and there the charge 0 lies 0.31 eV higher with its electron self-trapped (and its self-interaction taken out).", "At a charge of +1, it has 1 O at 1.00 Å. At a charge of −1, it has 1 Zr at 1.87 Å and 1 O at 2.21 Å.", "The following capture's numbers are only for information, and aren't settled, since one of its two states is never stable. At a charge of 0 the defect can capture a hole from the valence-band top, which frees 4.66 eV. The atoms then move, by 3.7 amu^½ Å in mass-weighted distance, and give 1.14 eV to phonons, so the emission peaks at 3.52 eV. Of that relaxation, 0.37 eV is the correction for the cell's size, mostly for the ions' polarisation beyond it. The motion and its forces are only those within the cell. By the forces that set off that motion, the phonons' mean energy is 88 meV, and so the Huang–Rhys factor is 13. That makes the band 0.75 eV wide at half its height in the cold, and 0.77 eV at 300 K. The two states' parabolas cross 2.7 eV up, which is the classical barrier to capture without light. Any error in HSE06's gap passes into these energies. This capture is at the level (+1/0), 4.66 eV above the valence-band top and 1.44 eV below the conduction-band bottom. That isn't among the levels above, since the state at a charge of 0 misses being stable by 0.31 eV where it comes nearest. In that state the electron traps itself. 88% of its orbital is on one Zr. The Zr's 7 bonds to O, of 2.00 to 2.37 Å, lengthen by between 0.02 and 0.52 Å.", "With the Fermi level at the valence-band top, the formation energy is 2.61 eV at a charge of 0. By these runs that charge is never stable.", "H₂ is taken as no richer than at 1000 K and 1 bar, and all else is at 0 K. Steam and hydrogen's other gaseous compounds are counted only as solids at 0 K, so in a crystal that hydrogen reduces easily the true formation energy is higher. With the Fermi level less than 2.05 eV above the valence-band top its energy is below zero, so it would form until it had pushed the Fermi level back."]}, "run_times": {"this_property": ["Our DFT code, r²SCAN single point (24 atoms, 36 k-points): 18 s on 4 vCPUs (Intel Xeon).", "Our DFT code, HSE06 single point with band energies (24 atoms, 16 k-points, bands at 2 k-points): 95 s on 16 vCPUs (AMD EPYC).", "Our DFT code, r²SCAN single point with band energies (24 atoms, 64 k-points, bands at 4 k-points): 11 s on 16 vCPUs (AMD EPYC).", "Our DFT code, r²SCAN DFPT Γ-point phonons, permittivity and Born charges with their ground state (24 atoms, 36 k-points, further k-points of its own for the field's response): 63 s on 16 vCPUs (AMD EPYC).", "pydefect, finite-size charge corrections, 17 runs: 2 to 4 s each on 4 vCPUs (AMD EPYC), summing to 46 s.", "Its runs, timed or not, include those on the perfect crystal, and any on an element, but not those behind its hull of competing phases."]}}